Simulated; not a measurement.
{"formula": "Ti2RhGa2", "space_group": "P4/mbm", "property": "plasma frequency and Fermi velocity", "method": {"name": "r²SCAN", "program": "The DFT code and BoltzTraP2 26.3.1", "known_error": "In our tests on 28 metals, its plasma frequencies missed the measured ones by 13% in the median and were mostly too high, most of all in the magnets Fe and FeSn, at 1.7 and 2.6 times the measured."}, "notes": ["BoltzTraP2 interpolated the bands from 140 irreducible k-points. The sums over the Fermi surface are at 300 K, without spin–orbit coupling. The plasma frequency is Drude's, unscreened. All electrons are taken to have one mean free path λ, which isn't calculated. Correlations that make electrons heavier are left out."], "structure": {"cell": {"a": 6.426, "c": 3.727}, "sites": [["Ti", "4g", 0.1682, 0.6682, 0], ["Rh", "2b", 0, 0, 0.5], ["Ga", "4h", 0.3645, 0.8645, 0.5]], "relaxed_in": "r²SCAN", "starting_structure": "a calculated one from the Alexandria database"}, "values": {"plasma_frequency_eV": 2.83, "rms_fermi_velocity_1e5_m_per_s": 2.6, "resistivity_times_mean_free_path_1e-16_ohm_m2": 17.1, "lowest_plasma_frequency_eV": 2.29, "highest_plasma_frequency_eV": 3.68, "resistivity_times_mean_free_path_along_best_axis_1e-16_ohm_m2": 11.7, "resistivity_times_mean_free_path_along_worst_axis_1e-16_ohm_m2": 22.1}, "ground_state": {"method": "r²SCAN", "program": "dft", "energy_above_hull_meV_per_atom": 78, "magnetic_order": "none"}, "notes_on_the_results": {"notes": ["The plasma frequency is 2.29 eV in the ab plane and 3.68 along c, with a root mean square of 2.83. On their own k-mesh, these sums have 0.70 states per eV and atom at the Fermi level.", "The resistivity times λ is 22.1 × 10⁻¹⁶ Ω m² in the ab plane and 11.7 along c, with a harmonic mean of 17.1."]}, "run_times": {"this_property": ["r²SCAN single point with band energies (10 atoms, 300 k-points, bands at 60 k-points): 20 s on 4 vCPUs (Intel Xeon).", "r²SCAN single point with band energies, 2 runs (10 atoms, 300 k-points): 9 s (bands at 320 k-points) and 15 s (bands at 140 k-points) on 16 vCPUs (AMD EPYC).", "BoltzTraP2, band interpolation and Boltzmann transport, 2 runs (10 atoms, 7 bands): 3 s (60 irreducible k-points) and 3 s (140 irreducible k-points) on 4 vCPUs (AMD EPYC).", "Together these used 8.1 vCPU-minutes."]}}